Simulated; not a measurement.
{"formula": "Ru2Rh5Pt5", "space_group": "C2/m", "property": "relaxed structure and formation energy", "method": {"name": "r²SCAN", "program": "dft", "known_error": "On alloys and other crystals with few anions or none in our tests, it missed measured formation enthalpies by 0.05 eV per atom and volumes by 1.5% on average. Its competing phases and elements may have used any of our builds. Put on one zero, their energies agreed within 0.13 meV per atom in nine of ten, but about one magnetic run in fifty ended in another state."}, "notes": ["A learned potential took the relaxation's first steps, and DFT finished it. No distortion of lower symmetry was looked for, except any that an order of spins or orbitals brings, so the crystal may be unstable against one.", "The values with spin–orbit coupling rest on a further run, with no atom moved and the spins started along c. All the others leave it out.", "The hull is built from a list of measured and predicted phases of these elements, in the same method. Most of those were relaxed by a learned potential and then loosely by DFT, which in a few left the potential's cell as it was.", "In our tests the cohesive energies of 22 transition metals missed by 0.4 eV per atom on average, and a compound carries its elements' errors in proportion.", "The states at the Fermi level are averaged over about 0.1 eV.", "A label such as Rh1 counts that element's sites, in the structure's order.", "The formation energy is relative to hcp Ru, fcc Rh and fcc Pt.", "Our list of phases has no other structure of this formula, so none was compared.", "The magnetic orders were compared without spin–orbit coupling, which is strong on Ru, and can change which is lowest.", "r²SCAN can give a metal moments that are too large, or that the real one lacks, and can choose the wrong order."], "structure": {"cell": {"a": 11.58, "b": 3.855, "c": 8.634, "beta": 116.5}, "sites": [["Ru", "4i", 0.0848, 0, 0.7476], ["Rh", "2a", 0, 0, 0], ["Rh", "4i", 0.1665, 0, 0.4988], ["Rh", "4i", 0.2557, 0, 0.2538], ["Pt", "2d", 0, 0.5, 0.5], ["Pt", "4i", 0.333, 0, 0.9984], ["Pt", "4i", 0.4175, 0, 0.7483]], "relaxed_in": "r²SCAN", "before_relaxation": {"source": "a calculated one from the Alexandria database", "space_group": "C2/m", "cell": {"a": 11.674, "b": 3.884, "c": 8.708, "beta": 116.49}, "sites": [["Ru", "4i", 0.0844, 0, 0.7476], ["Rh", "2a", 0, 0, 0], ["Rh", "4i", 0.1653, 0, 0.4983], ["Rh", "4i", 0.2548, 0, 0.2532], ["Pt", "2d", 0, 0.5, 0.5], ["Pt", "4i", 0.3327, 0, 0.9988], ["Pt", "4i", 0.4173, 0, 0.7486]]}}, "values": {"formation_energy_eV_per_atom": -0.008, "energy_above_hull_meV_per_atom": 30, "cohesive_energy_eV_per_atom": 5.69, "band_gap_eV": 0.0, "states_at_fermi_level_per_eV_per_atom": 1.19, "unenhanced_sommerfeld_coefficient_mJ_per_K2_per_mol_of_atoms": 2.81, "density_g_per_cm3": 16.29, "volume_Å3_per_atom": 14.37, "magnetic_order": "antiferromagnetic", "kind_of_order_is_decided_in_this_method": true, "net_moment_μB_per_formula_unit": 0.0, "formation_energy_with_spin_orbit_eV_per_atom": -0.01, "band_gap_with_spin_orbit_eV": 0.0, "states_at_fermi_level_with_spin_orbit_per_eV_per_atom": 1.28, "dimensions_of_bonding": 3, "is_polar": false, "nearest_neighbours_Å": {"Ru–Rh": 2.67, "Rh–Pt": 2.68, "Pt–Pt": 2.71, "Ru–Pt": 2.72}, "neighbours": {"Ru": "5 Rh at 2.67 to 2.76 Å and 7 Pt (3 at 2.72, 2 at 2.74 and 2 at 2.75 Å) [cuboctahedron]", "Rh1": "8 Pt (4 at 2.73 and 4 at 2.74 Å), 2 Ru at 2.76 Å and 2 Rh at 2.79 Å [cuboctahedron]", "Rh2": "2 Ru at 2.71 and 2.73 Å, 5 Pt (2 at 2.71, 2 at 2.73 and 1 at 2.74 Å) and 5 Rh (4 at 2.72 and 1 at 2.74 Å) [cuboctahedron]", "Rh3": "2 Ru at 2.67 Å, 6 Pt at 2.68 to 2.78 Å and 4 Rh (2 at 2.72, 1 at 2.74 and 1 at 2.79 Å) [cuboctahedron]", "Pt1": "6 Rh (2 at 2.68 and 4 at 2.73 Å), 2 Pt at 2.71 Å and 4 Ru at 2.72 Å [cuboctahedron]", "Pt2": "3 Ru (1 at 2.72 and 2 at 2.75 Å), 5 Rh (3 at 2.73 and 2 at 2.74 Å) and 4 Pt (2 at 2.73 and 2 at 2.74 Å) [cuboctahedron]", "Pt3": "3 Pt (1 at 2.71 and 2 at 2.74 Å), 7 Rh (2 at 2.71, 3 at 2.74 and 2 at 2.78 Å) and 2 Ru at 2.74 Å [cuboctahedron]"}, "shortest_distances_of_other_pairs_Å": {"Ru–Ru": 3.83}, "lowest_mixture_of_other_formulas": [{"formula": "Ru3Rh5Pt4", "space_group": "Pmm2", "share_of_atoms": 0.667, "formation_energy_eV_per_atom": -0.043, "structure_is_from": "our own calculations"}, {"formula": "RhPt2", "space_group": "Immm", "share_of_atoms": 0.167, "formation_energy_eV_per_atom": -0.028, "structure_is_from": "Alexandria"}, {"formula": "RhPt", "space_group": "I4_1/amd", "share_of_atoms": 0.167, "formation_energy_eV_per_atom": -0.029, "structure_is_from": "Alexandria"}], "energy_above_that_mixture_meV_per_atom": 30}, "run_times": {"relaxation_and_ground_state": ["The learned potential PET-MAD, first guess at the structure, which DFT may not use (12 atoms): 15 s on 4 vCPUs (AMD EPYC).", "r²SCAN single point, 4 runs (12 atoms): from 19 s (200 k-points, light settings) to 36 s (60 k-points, spin-polarised) on 4 vCPUs (Intel Xeon), summing to 2.1 min.", "r²SCAN single point, 14 runs: from 15 s (12 atoms, 200 k-points, spin-polarised, light settings) to 93 s (12 atoms, 525 k-points, spin-polarised) on 16 vCPUs (Intel Xeon), summing to 6.5 min.", "r²SCAN relaxation, 3 runs (12 atoms, 240 k-points): from 14 s (4 steps) to 78 s (spin-polarised, 4 steps) on 16 vCPUs (Intel Xeon), summing to 2.0 min.", "r²SCAN single point with band energies (12 atoms, 525 k-points, bands at 314 k-points, spin-polarised): 2.0 min on 16 vCPUs (Intel Xeon).", "r²SCAN single point with density of states (12 atoms, 108 k-points, 864-point k-mesh for the density of states, spin-polarised): 1.7 min on 16 vCPUs (Intel Xeon).", "r²SCAN+SOC single point with density of states (12 atoms, 108 k-points, 864-point k-mesh for the density of states): 3.7 min on 16 vCPUs (Intel Xeon).", "Together these used 4.4 vCPU-hours."]}}